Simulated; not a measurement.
{"formula": "Ni3RhO6", "space_group": "R-3", "property": "band gap", "method": {"name": "HSE06, without phonons or spin–orbit coupling", "program": "dft", "known_error": "In our tests HSE06 and r²SCAN disagreed on which magnets are half-metals, as on Co₂MnSi and Co₂FeSi, and we have no test of one spin's gap against measurement."}, "notes": ["HSE06 exaggerates a metal's splitting of the spins, and can make a half-metal of one that really has no such gap, or no moments.", "The calculation keeps the crystal's symmetry, so it could miss a gap that needs orbitals or charges to order, or atoms to pair.", "Spin–orbit coupling, which is left out, can open a gap in a partly filled 4d or 5d shell.", "An atomic sphere holds only a third to three quarters of a 4d or 5d ion's spin.", "The remaining notes are on the crystal's structure and ground state.", "r²SCAN+U can choose the wrong magnetic order, or give one to a crystal that really has none."], "caution": "The crystal's structure or ground state is in some doubt; see the notes after the results.", "structure": {"cell": {"a": 8.409, "c": 10}, "sites": [["Ni", "18f", 0.0426, 0.2647, 0.2065], ["Rh", "3a", 0, 0, 0], ["Rh", "3b", 0, 0, 0.5], ["O", "18f", 0.0203, 0.1881, 0.8755], ["O", "18f", 0.0215, 0.2043, 0.3969]], "relaxed_in": "r²SCAN+U (U = 2.4 eV on Ni)", "starting_structure": "a calculated one from the Alexandria database"}, "values": {"band_gap_eV": 0.0, "gap_of_one_spin_eV": 4.14, "sizes_of_the_largest_moments_within_atomic_spheres_μB": {"Ni": 1.51, "Rh": 0.99, "O": 0.11}}, "ground_state": {"method": "r²SCAN+U", "program": "dft", "energy_above_hull_meV_per_atom": 137, "band_gap_eV": 0.0, "magnetic_order": "ferrimagnetic"}, "notes_on_the_results": {"notes": ["It is a half-metal in HSE06: the minority spin has a gap of 4.14 eV, with the Fermi level about 0.9 eV above the gap's lower edge.", "In r²SCAN+U it is a half-metal too.", "The remaining notes are on the crystal's structure and ground state.", "The crystal comes out as a metal with its U, which suits insulators: a U favours moments, and an order of charges or orbitals that would open a gap can be missed.", "The ground state leaves out spin–orbit coupling, which is strong on Rh, and can change or remove the moments, and with them the order and any gap."]}, "run_times": {"this_property": ["HSE06 single point with band energies, 2 runs (20 atoms, 81 k-points, bands at 11 k-points, spin-polarised): 2.5 to 3.4 min each on 16 vCPUs (Intel Xeon).", "PBEsol+U single point, 6 runs (20 atoms, 3×3×3 k-mesh, spin-polarised): 9 to 52 s each on 4 vCPUs (Intel Xeon), summing to 2.9 min.", "PBEsol+U search for the lowest filling of the orbitals (20 atoms, 3×3×3 k-mesh, spin-polarised, light settings): 3.6 min on 4 vCPUs (Intel Xeon).", "Together these used 2.0 vCPU-hours."]}}